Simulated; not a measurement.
{"formula": "Ba2GaSbN", "space_group": "P2_1/m", "property": "optical response and colour of a metal", "method": {"name": "r²SCAN+rVV10", "program": "dft", "known_error": "In our tests on 21 metals, its reflectance near 633 nm missed the measured one by 4 percentage points in the median, but by 19 to 28 in copper, TiN and AuAl₂, and in an earlier test by 38 in VN."}, "notes": ["The spectrum is that of independent particles, without local fields or spin–orbit coupling. The free electrons' damping isn't calculated, but taken as 0.1 eV. The transitions between bands are smeared by 0.1 eV, and their lifetimes, which would smooth peaks and dips, are left out.", "A reflectance is a flat surface's at normal incidence, and the colour is that of its mirror reflection in daylight. They and ε are means over polarisations. The film is free-standing and has that mean ε, and the sunlight is AM1.5G. The sphere is far smaller than the wavelength, and a value for a range is a mean over photon energy.", "The lowest plasmon is taken as the first energy at which ε₁ rises through zero with an ε₂ under 2, or under 5 if that zero is sharp. The strongest peak of energy loss can lie far higher."], "values": {"unscreened_plasma_energy_of_free_electrons_eV": 2.16, "least_unscreened_plasma_energy_over_polarisations_eV": 1.03, "polarisation_of_plasmon_and_onset": "in the direction in which the crystal conducts best", "lowest_plasmon_eV": 0.92, "interband_onset_eV": null, "width_of_clear_window_above_plasmon_eV": 0.0, "reflectance_percent": {"450 nm": 35, "550 nm": 31, "633 nm": 30, "650 nm": 30}, "permittivity_at_633_nm": {"ε1": 8.2, "ε2": 6.5}, "interband_ε2": {"0.5 eV": 6.6, "0.75 eV": 4.7, "1 eV": 5.4, "1.25 eV": 6.1, "1.5 eV": 4.5, "2 eV": 6.4, "3 eV": 8.4, "5 eV": 7.1}, "colour_CIELAB": {"L*": 62, "a*": 1, "b*": -5, "C*": 5}, "sunlight_absorbed_by_an_opaque_piece_percent": 69, "daylight_through_a_10_nm_film_percent": 49, "width_of_hyperbolic_range_eV": 0.33, "absorption_of_a_small_sphere_in_water_um2_per_um3": {"400 to 700 nm": 12, "700 to 1350 nm": 5.9}, "mean_interband_ε2_from_800_to_2500_nm": 5.2}, "structure": {"cell": {"a": 7.296, "b": 4.294, "c": 9.782, "beta": 111.76}, "sites": [["Ba", "2e", 0.203, 0.25, 0.3778], ["Ba", "2e", 0.2066, 0.25, 0.9745], ["Ga", "2e", 0.5471, 0.25, 0.7352], ["Sb", "2e", 0.683, 0.25, 0.2929], ["N", "2e", 0.8195, 0.25, 0.8414]], "relaxed_in": "r²SCAN+rVV10", "starting_structure": "a calculated one from the Alexandria database"}, "ground_state": {"method": "r²SCAN+rVV10", "program": "dft", "energy_above_hull_meV_per_atom": 127, "magnetic_order": "none"}, "notes_on_the_results": {"notes": ["The free electrons' plasma energy is 2.16 eV (3.2 along b, 1.6 at 48° from a and 1.0 at 26° from c). The plasmon is given for light polarised in the direction in which the crystal conducts best. With the transitions between bands, the lowest plasmon lies at 0.92 eV, where that polarisation's ε₁ rises through zero and ε₂, with the free electrons' part, is 3.0. With such a loss a zero counts only if its width is under a fifth of its energy, and this one's width is 0.18 eV, which depends on the assumed damping.", "Up to 8 eV, the mean ε₂ of the transitions between bands has local peaks of 6.0 at 1.2 eV, 9.6 at 2.8 eV and 8.2 at 4.6 eV. For light polarised in the direction in which the crystal conducts best, the ε₂ of the transitions between bands is already over 1 at 0.3 eV, the lowest energy that is looked at, so no onset is given. It is over 1 at the plasmon, so no clear window, in which it would stay under 1, opens there.", "At 633 nm, depending on the polarisation, the reflectance runs from 25 to 34%, a contrast of 9 points.", "Between 0.5 and 5 eV, a small sphere of it in water absorbs with its most prominent peak at 0.84 eV, where its cross-section for each volume is 11 μm² per μm³ and ε is −3.1 + 3.3i for the polarisation that absorbs most. By 5 eV that cross-section has risen further, to 47. The sphere's plasmon needs ε₁ near −3.5 and a small ε₂.", "From 0.50 eV to 0.83 eV the crystal is hyperbolic: ε₁ is negative for one polarisation and positive for another, and in both larger in size than ε₂. The loss matters least at 0.62 eV, where ε is −17 + 6.6i along b and 7.6 + 3.0i at 28° from c. Its lower end is set by the positive ε₁, and just beyond it ε is 5.7 + 6.0i at 33° from c. Its upper end is set by the negative ε₁, and just beyond it ε is −3.1 + 3.3i along b."]}, "run_times": {"this_property": ["r²SCAN+rVV10 single point with independent-particle optics (10 atoms, 200 k-points, 100-point k-mesh for the optics, 152 bands, k·p interpolation between the k-points): 49 s on 16 vCPUs (Intel Xeon)."]}}